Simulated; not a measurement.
{"formula": "TaMn3Pt12", "space_group": "P4/mmm", "property": "electric field gradients and quadrupole couplings", "method": {"name": "r²SCAN", "program": "dft", "known_error": "These runs use the DFT code's usual PAW data, as the ground state did."}, "notes": ["The gradients are for atoms at rest. Vzz is the tensor's principal value of largest size. A coupling is the size of eQVzz/h, for the isotope's tabulated quadrupole moment Q (Stone, IAEA, INDC(NDS)-0833, 2021). A site's number counts its element's sites in the structure's order.", "Spin–orbit coupling is left out, which can move the gradients at and beside Ta and Pt. In our tests it moved some heavy elements' by next to nothing, and Bi's in Bi₂Se₃ by over half.", "The gradients are those of the magnetic state, whose order, uneven filling of the orbitals or slight distortion can give a site a gradient or an asymmetry that the structure's symmetry forbids. Where it makes a site's atoms differ, the largest is given. An NQR line leaves out the hyperfine field of that order, which would split it.", "The remaining notes are on the crystal's structure and ground state.", "r²SCAN can give a metal moments that are too large, or that the real one lacks, and can choose the wrong order."], "caution": "Some of these results are doubtful; see the notes after them.", "structure": {"cell": {"a": 3.935, "c": 15.645}, "sites": [["Ta", "1a", 0, 0, 0], ["Mn", "1b", 0, 0, 0.5], ["Mn", "2g", 0, 0, 0.2548], ["Pt", "1c", 0.5, 0.5, 0], ["Pt", "1d", 0.5, 0.5, 0.5], ["Pt", "2h", 0.5, 0.5, 0.2503], ["Pt", "4i", 0, 0.5, 0.1241], ["Pt", "4i", 0, 0.5, 0.376]], "relaxed_in": "r²SCAN", "starting_structure": "a calculated one from the Alexandria database"}, "values": {"sites": {"Ta": {"Vzz_1e21_V_per_m2": -2.83, "asymmetry": 0.0, "isotope": "181Ta", "quadrupole_coupling_size_MHz": 217, "highest_NQR_line_MHz": 46.5}, "Mn1": {"Vzz_1e21_V_per_m2": -0.1, "asymmetry": 0.0, "isotope": "55Mn", "quadrupole_coupling_size_MHz": 0.814, "highest_NQR_line_MHz": 0.244}, "Mn2": {"Vzz_1e21_V_per_m2": 0.43, "asymmetry": 0.0, "isotope": "55Mn", "quadrupole_coupling_size_MHz": 3.39, "highest_NQR_line_MHz": 1.02}, "Pt1": {"Vzz_1e21_V_per_m2": -7.84, "asymmetry": 0.0, "Vzz_axis": "along c"}, "Pt2": {"Vzz_1e21_V_per_m2": -1.07, "asymmetry": 0.0, "Vzz_axis": "along c"}, "Pt3": {"Vzz_1e21_V_per_m2": -2.88, "asymmetry": 0.0, "Vzz_axis": "along c"}, "Pt4": {"Vzz_1e21_V_per_m2": -6.15, "asymmetry": 0.14, "Vzz_axis": "at right angles to c"}, "Pt5": {"Vzz_1e21_V_per_m2": -3.11, "asymmetry": 0.31, "Vzz_axis": "at right angles to c"}}}, "ground_state": {"method": "r²SCAN", "program": "dft", "energy_above_hull_meV_per_atom": 11, "magnetic_order": "ferromagnetic", "kind_of_order_is_decided_in_this_method": false}, "notes_on_the_results": {"notes": ["At Pt2, a coarser mesh of k-points changes the gradient by 10%.", "At Pt3, a coarser mesh of k-points changes the gradient by 8%.", "By Löwdin's projections in the DFT code, Pt1's d orbitals hold 8.92 electrons, and dxy + dx²−y² − (dxz + dyz)/2 − dz² is −0.05, with z along the axis of Vzz; Pt4's d orbitals hold 8.96 electrons, and dxy + dx²−y² − (dxz + dyz)/2 − dz² is +0.01, with z along the axis of Vzz; Pt5's d orbitals hold 9.02 electrons, and dxy + dx²−y² − (dxz + dyz)/2 − dz² is +0.09, with z along the axis of Vzz. These counts move charge from anions to cations, so they compare only between sites with like neighbours, and to about 0.03 electron. A positive imbalance makes Vzz more positive, but uneven p orbitals, which aren't counted, often outweigh it.", "The gradient at Pt1, Pt2, Pt3, Pt4 and Pt5 is what is left of large parts that cancel.", "At Ta, Mn1 and Mn2, a coarser mesh of k-points may change the gradient by up to a quarter, or by 0.04 × 10²¹ V/m² where it is small.", "We haven't compared a gradient at Pt1, Pt2, Pt3, Pt4 and Pt5 with measurement, so the known error doesn't cover it.", "The remaining notes are on the crystal's structure and ground state.", "The magnetic order is undecided, since the lowest states are too close to rank with confidence."]}, "run_times": {"this_property": ["r²SCAN single point with electric field gradients (16 atoms, 768 k-points, spin-polarised): 63 s on 16 vCPUs (Intel Xeon).", "r²SCAN single point with electric field gradients on a coarser k-mesh as a check (16 atoms, 392 k-points, spin-polarised): 5.1 min on 4 vCPUs (Intel Xeon).", "r²SCAN single point (16 atoms, 1,152 k-points, spin-polarised): 3.1 min on 16 vCPUs (Intel Xeon).", "Together these used 86 vCPU-minutes."]}}